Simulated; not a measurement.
{"film": "amorphous In–Ga oxide (In:Ga = 3:1)", "defect": "one added H", "series": "Added H atoms in amorphous In–Ga oxide (In:Ga = 3:1), from site to site", "method": "Plane-wave PAW DFT in our DFT code, at the one k-point (¼, ¼, ¼) and at the film's own fixed lattice. r²SCAN found the structures, with the middle of a smooth cutoff at 330 eV in the searches and then at 540 eV. HSE06, DD-PBE0 and HISS are single points at those structures, at 510 eV. DD-PBE0 has 1/ε∞ = 0.255 of exact exchange, by the film's calculated ε∞, and HISS is a double range-separated hybrid. An even number of electrons was relaxed without spin, and then tested for a lower magnetic state in r²SCAN, but in the hybrids only at saddles with a narrow gap. \"HSE06, relaxed\" is no single point, but has each structure converged again in HSE06. At each charge DFT relaxed starting structures about the site, and for a full shell that stayed there a learned potential proposed more. The lowest form at the site was taken, which needn't be the lowest in the cell. Where hops were searched, it then settled, step by step, into any lower minimum that it reaches with its electrons kept, either over less than 0.2 eV or, if that minimum is no hop away, by a way no higher than its lowest hop. Values are for the settled form unless they say otherwise. H was searched throughout one sphere, of radius 3.5 Å about an O, so its forms lie at different places. At +1 it's a hydroxyl. At −1 it was searched as H⁻ on metal, and separately as a hydroxyl beside two electrons that metals trap within 4.2 Å of the H, and a level takes the lower of those in each method unless it says otherwise. That second search mostly began by drawing two metals together as the O between them made way. It had no learned potential, hops or settling, so how fast its form arises is unknown, and charge 0 wasn't started from it. A hop moves an O or H by over 1.5 Å to another site, or changes what an H is bonded to. It keeps any trapped electrons at every minimum and saddle on its way, and in r²SCAN has a barrier back of at least 0.15 eV. Its barrier is r²SCAN's highest saddle over the start, with no zero-point energy or correction for images. Where it has several, those within 0.1 eV of that one were tested too, and some lower ones, as where its prefactor is large. Its rate adds the waiting time over any of them that lengthens the wait by a quarter or more in some method. An untested one may still be the slowest. A rate is along that one way, and counts no time in any minimum but the start. A hop's end may fall further. A single hop may be undone, so these aren't the activation energies of diffusion. Climbing-image nudged elastic bands (NEBs) ran towards the likeliest neighbouring minima. A saddle was sought at each hump, and any that converged was relaxed down both sides, until saddles, or NEBs with no hump, joined the two ends, or a few rounds had run. The lowest hops found are given, with each sort of end in turn. Rates are from harmonic transition-state theory with quantum modes and no thermal expansion, times Skodje and Truhlar's tunnelling factor for a parabolic barrier. A prefactor is one saddle's rate divided by exp(−barrier/kT), so it includes the zero-point energy, which the barrier leaves out. Every method's rate has r²SCAN's prefactor, in which any other mode within 15 cm⁻¹ of zero counts as 15. The modes are the whole cell's, at the lower cutoff. Structures and charges are r²SCAN's. In, Ga and Zn count as bonded to O within 2.65, 2.35 and 2.5 Å, and to H within 2.45, 2.2 and 2.25. A bond to O is broken or made if it passes that by 0.15 Å on both sides. Coordinates are in Å from the O, the vacant site, the H or the middle of two H.", "film's_making": "The film is modelled by 8 cubic, periodic and stoichiometric cells of 180 atoms, with no surface and no hydrogen of their own. A learned potential cooled each from a melt, at 10 K/ps from 1,900 to 700 K, at no pressure. r²SCAN relaxed the cells to zero pressure, though a cube keeps a shear stress of about 1 GPa, and aged them: it put a vacancy (neutral, and +2) or a proton at each O, or a hydride beside each metal atom, relaxed, undid that and relaxed again, and kept any form that was over 0.04 eV lower with no O–O or metal–metal bond. A wider search can still find lower ones. A sputtered or ALD film isn't made so, and its structure may differ.", "known_errors": "At 34 sites r²SCAN's search was repeated with twice the effort and another seed. Of their 50 lowest barriers, 37 stayed within 0.05 eV. The rest moved by a median of 24%, and three several-fold, mostly as the defect began in another form. At the full cutoff and with opposite finite differences, 12 hops' r²SCAN prefactors moved by 0.08 of a decade (root mean square; 20%), but the harmonic approximation itself wasn't tested. Converged again in cells eight times as large, in r²SCAN at the lower cutoff, 61 barriers moved by 0.10 eV (root mean square; 12% of their mean), and most where the defect rearranges the film widely. Nine more had saddles whose filled level lay over r²SCAN's conduction edge or within 0.3 eV of it, and at least four of those ionised. Even with their electrons kept at the defect, the nine fell by 25% on average (17% in HSE06 at those structures), and two by over 75%. At the same structures, 31 r²SCAN barriers differed in VASP by 0.05 eV (root mean square; 6%). Against the RPA at the same structures, 36 barriers of defects with H were on average 12% lower in r²SCAN, and 7 to 8% in HSE06 and DD-PBE0, while HISS's scattered by 12%. For 24 of bare vacancies, the root mean square difference was 5% in HSE06 and DD-PBE0, 10% in r²SCAN and 14% in HISS. ", "lab_check": "We found no measurement of single hops in a film, or of H⁻'s, so only H⁺'s long-range diffusion was tested. For H⁺ in crystalline In₂O₃, HSE06's diffusivity at 450 °C was 6 times the measured one, within our bar of 30 times, but its activation energy was 44% (0.21 eV) too high, which misses our bar of 25%. In amorphous InGaZnO₄, HSE06's diffusivity (a geometric mean of eight cells) was off from four measured ones by a factor of 12 (from the logarithms' root mean square), within the bar of 30, being about 12 times too low at 100 °C and 19 times too high at 400. Its activation energy was 54% (0.44 eV) over the slope through those four, which misses the bar of 25%, and the other methods' were 46 to 68% over. The search was widened after the first comparison, in which HSE06 had a factor of 14 and 61%. The four are from one study, by way of a later paper's figure, of films rich in H whose ratio we took to be 1:1:1, and don't lie on one line: deuterium's slope up to 200 °C is 0.89 eV, and H's from 300 °C is 1.29. In crystalline ZnO, where we set no bar as measured slopes disagree, HSE06's diffusivity at 300 °C was about 85 times two measured ones, which traps may lower. Models of films' anneals and transistors' drift that were built on like calculations have missed their tests against measurements.", "cell": {"atoms": "In54 Ga18 O108", "side_Å": 13.28, "film's_density_g/cm³": 6.51}, "site": "cell 6, site 151, an O that was chosen at random, apart from its cell's others", "charges": [{"charge": "+1", "start": {"hydrogen_is": "a hydroxyl", "hydrogen": [{"nearest_O_Å": 0.973, "next_O_Å": 1.98, "between_those_O_Å": 2.62, "nearest_O's_metals": "Ga at 2.05 Å (6 O), In at 2.15 Å (6 O)", "Bader_charge_e": 0.58}]}, "search": "19 relaxations at neighbouring places, 25 NEBs and 29 saddles", "hops": [{"hop": "the proton moves to another O", "saddles_on_the_way": 1, "H_moves_Å": [2.17], "film's_change": {"furthest_move": "O by 0.72 Å", "move_over_0.5_Å": "1 O", "bonds_broken": "1 In–O", "bonds_made": "2 In–O"}, "saddle": {"its_unstable_mode_moves_most": "H", "hydrogen": [{"nearest_O_Å": 1.143, "next_O_Å": 1.31, "between_those_O_Å": 2.31, "nearest_O's_metals": "In at 2.07 Å (6 O), Ga at 2.11 Å (6 O), In at 2.18 Å (6 O)", "Bader_charge_e": 0.6}], "atoms_within_3.5_Å_of_the_moving_H_xyz": "H 0.00 0.00 0.00; O -1.07 0.27 -0.29; O 0.68 -0.91 0.66; Ga -0.76 -1.82 -0.21; In -1.57 0.52 1.81; In 2.09 0.23 1.63; O 0.43 -2.06 -1.89; O 1.50 2.39 0.77; O -2.14 -1.60 1.20; In -2.06 1.23 -1.84; O 0.59 1.05 2.92; Ga 0.70 3.04 -0.74; O -0.38 2.45 -2.07; O -1.20 2.58 1.75; O 2.35 0.38 -2.36", "imaginary_wavenumber_cm⁻¹": 932}, "end": {"hydrogen_is": "a hydroxyl", "hydrogen": [{"nearest_O_Å": 0.971, "next_O_Å": 2.38, "between_those_O_Å": 2.84, "nearest_O's_metals": "Ga at 2.03 Å (6 O), In at 2.23 Å (6 O), In at 2.33 Å (6 O)", "Bader_charge_e": 0.59}]}, "end_over_the_start_eV": {"r²SCAN": 0.04, "HSE06": 0.12, "DD-PBE0": 0.12, "HISS": 0.17, "HSE06, relaxed": 0.13}, "barrier_eV": {"r²SCAN": 0.75, "HSE06": 0.74, "DD-PBE0": 0.75, "HISS": 0.76, "HSE06, relaxed": 0.74}, "barrier's_range_across_methods": {"eV": 0.02, "percent_of_their_mean": 3}, "repeats": [{"method": "Exact exchange with RPA correlation in our DFT code, on r²SCAN's orbitals, with a screening cutoff of 200 eV and at the same k-point and structures. The program warns of so coarse a mesh, but in one InGaZnO₄ cell a 2×2×2 one moved a level and two barriers by under 0.01 eV (about 1% of a barrier).", "barrier_eV": 0.81}], "zero-point_change_eV": -0.1, "rates": {"100 °C": {"prefactor_THz": 180.0, "log10_of_the_rate_per_second": {"r²SCAN": 4.1, "HSE06": 4.2, "DD-PBE0": 4.1, "HISS": 4.0, "HSE06, relaxed": 4.2}, "range_in_decades": 0.3, "H's_rate_over_D's": 4.5}, "250 °C": {"prefactor_THz": 56.0, "log10_of_the_rate_per_second": {"r²SCAN": 6.5, "HSE06": 6.6, "DD-PBE0": 6.5, "HISS": 6.4, "HSE06, relaxed": 6.6}, "range_in_decades": 0.2, "H's_rate_over_D's": 2.9}, "400 °C": {"prefactor_THz": 31.0, "log10_of_the_rate_per_second": {"r²SCAN": 7.9, "HSE06": 7.9, "DD-PBE0": 7.9, "HISS": 7.8, "HSE06, relaxed": 7.9}, "range_in_decades": 0.1, "H's_rate_over_D's": 2.3}}}, {"hop": "the proton moves to another O", "saddles_on_the_way": 2, "H_moves_Å": [2.14], "film's_change": {"furthest_move": "O by 0.73 Å", "move_over_0.5_Å": "2 O", "bonds_broken": "2 In–O", "bonds_made": "2 In–O"}, "saddle": {"its_unstable_mode_moves_most": "H", "hydrogen": [{"nearest_O_Å": 1.237, "next_O_Å": 1.28, "between_those_O_Å": 2.45, "nearest_O's_metals": "Ga at 1.90 Å (4 O), In at 2.23 Å (6 O), In at 2.39 Å (6 O)", "Bader_charge_e": 0.61}], "atoms_within_3.5_Å_of_the_moving_H_xyz": "H 0.00 0.00 0.00; O 0.85 0.80 -0.42; O -0.63 -1.12 0.00; In 0.75 -0.87 -1.88; Ga 2.47 0.90 0.56; Ga -1.95 -1.04 1.69; O -2.20 0.85 1.61; O -2.57 0.61 -1.58; O -0.52 -1.08 2.94; In -2.55 -1.51 -1.34; In 0.13 -3.23 0.37; O 3.38 -0.51 -0.15; O -0.85 -2.06 -2.64; O 2.33 1.07 2.33; O -0.28 0.33 -3.45", "imaginary_wavenumber_cm⁻¹": 1306}, "end": {"hydrogen_is": "a hydroxyl", "hydrogen": [{"nearest_O_Å": 0.975, "next_O_Å": 2.58, "between_those_O_Å": 2.94, "nearest_O's_metals": "Ga at 1.96 Å (4 O), In at 2.32 Å (6 O), In at 2.33 Å (6 O)", "Bader_charge_e": 0.62}]}, "end_over_the_start_eV": {"r²SCAN": 0.2, "HSE06": 0.29, "DD-PBE0": 0.29, "HISS": 0.37, "HSE06, relaxed": 0.29}, "barrier_eV": {"r²SCAN": 0.88, "HSE06": 1.01, "DD-PBE0": 1.02, "HISS": 1.21, "HSE06, relaxed": 1.01}, "barrier's_range_across_methods": {"eV": 0.33, "percent_of_their_mean": 32}, "zero-point_change_eV": -0.18, "rates": {"100 °C": {"prefactor_THz": 15000.0, "log10_of_the_rate_per_second": {"r²SCAN": 4.3, "HSE06": 2.6, "DD-PBE0": 2.4, "HISS": -0.2, "HSE06, relaxed": 2.5}, "range_in_decades": 4.4, "H's_rate_over_D's": 7.9}, "250 °C": {"prefactor_THz": 2100.0, "log10_of_the_rate_per_second": {"r²SCAN": 6.8, "HSE06": 5.6, "DD-PBE0": 5.5, "HISS": 3.6, "HSE06, relaxed": 5.6}, "range_in_decades": 3.2, "H's_rate_over_D's": 3.8}, "400 °C": {"prefactor_THz": 830.0, "log10_of_the_rate_per_second": {"r²SCAN": 8.3, "HSE06": 7.4, "DD-PBE0": 7.3, "HISS": 5.8, "HSE06, relaxed": 7.3}, "range_in_decades": 2.5, "H's_rate_over_D's": 2.7}}}, {"hop": "the proton moves to another O", "saddles_on_the_way": 2, "H_moves_Å": [3.05], "film's_change": {"furthest_move": "O by 0.74 Å", "move_over_0.5_Å": "1 O", "bonds_broken": "2 In–O", "bonds_made": "1 In–O"}, "saddle": {"its_unstable_mode_moves_most": "H", "hydrogen": [{"nearest_O_Å": 1.204, "next_O_Å": 1.29, "between_those_O_Å": 2.43, "nearest_O's_metals": "Ga at 2.05 Å (6 O), In at 2.24 Å (6 O), In at 2.34 Å (6 O), In at 2.53 Å (5 O)", "Bader_charge_e": 0.6}], "atoms_within_3.5_Å_of_the_moving_H_xyz": "H 0.00 0.00 0.00; O 0.47 -0.98 0.51; O -0.86 0.61 -0.75; In -1.29 -1.63 -0.73; In 2.11 -0.70 -1.12; Ga -0.56 -0.98 2.28; O -0.86 0.90 2.29; O 2.51 1.05 0.03; In -1.90 1.92 0.81; Ga -0.25 1.54 -2.35; O 0.54 -1.98 -1.98; O -2.30 -1.57 1.15; O 1.16 0.39 -2.84; O -0.26 3.17 0.47", "imaginary_wavenumber_cm⁻¹": 1139}, "end": {"hydrogen_is": "a hydroxyl", "hydrogen": [{"nearest_O_Å": 0.977, "next_O_Å": 2.36, "between_those_O_Å": 2.86, "nearest_O's_metals": "Ga at 2.01 Å (5 O), In at 2.36 Å (6 O), In at 2.46 Å (6 O)", "Bader_charge_e": 0.6}]}, "end_over_the_start_eV": {"r²SCAN": 0.16, "HSE06": 0.21, "DD-PBE0": 0.21, "HISS": 0.27, "HSE06, relaxed": 0.22}, "barrier_eV": {"r²SCAN": 0.94, "HSE06": 1.05, "DD-PBE0": 1.06, "HISS": 1.2, "HSE06, relaxed": 1.04}, "barrier's_range_across_methods": {"eV": 0.26, "percent_of_their_mean": 25}, "zero-point_change_eV": -0.15, "rates": {"100 °C": {"prefactor_THz": 3700.0, "log10_of_the_rate_per_second": {"r²SCAN": 2.9, "HSE06": 1.4, "DD-PBE0": 1.2, "HISS": -0.7, "HSE06, relaxed": 1.5}, "range_in_decades": 3.6, "H's_rate_over_D's": 6.0}, "250 °C": {"prefactor_THz": 730.0, "log10_of_the_rate_per_second": {"r²SCAN": 5.8, "HSE06": 4.7, "DD-PBE0": 4.6, "HISS": 3.3, "HSE06, relaxed": 4.9}, "range_in_decades": 2.5, "H's_rate_over_D's": 3.3}, "400 °C": {"prefactor_THz": 340.0, "log10_of_the_rate_per_second": {"r²SCAN": 7.5, "HSE06": 6.7, "DD-PBE0": 6.6, "HISS": 5.5, "HSE06, relaxed": 6.8}, "range_in_decades": 2.0, "H's_rate_over_D's": 2.5}}}]}, {"charge": "−1", "start": {"hydrogen_is": "H on metal", "hydrogen": [{"nearest_O_Å": 2.396, "its_metals": "In at 1.74 Å (5 O), In at 2.09 Å (5 O)", "Bader_charge_e": -0.42}]}, "search": "22 relaxations at neighbouring places, 8 NEBs and 13 saddles", "ionising": "It can give electrons to the conduction band, as it becomes a hydroxyl. In r²SCAN the lowest such way found has its top 0.91 eV over the start. That is only an upper bound, and has no rate, since the band lies well over its true edge at this k-point.", "hops": "None with a converged saddle and its electrons trapped all the way was found within about 2.5 eV, which doesn't show that there is none."}], "note_on_the_runs": "A run of rough relaxations has up to four, with the time of all and the steps of the longest.", "run_times": ["rough r²SCAN relaxations of a search, in our DFT code, 5 runs (181 atoms): 297 to 512 s each on 8 vCPUs (AMD EPYC, Intel Xeon).", "rough r²SCAN bands, with their saddles and descents, in our DFT code, 33 runs (181 atoms): 126 to 4,676 s each on 8 vCPUs (AMD EPYC, Intel Xeon).", "r²SCAN saddle search and single point, in our DFT code, 4 runs (181 atoms): 346 to 444 s each on 8 vCPUs (AMD EPYC).", "single points in HSE06, DD-PBE0, HISS, with the search for lower states, in our DFT code, 6 runs (181 atoms): 39 to 60 s each on one H200.", "HSE06 saddle search and single point, in our DFT code, 3 runs (181 atoms): 30 to 51 s each on one H200.", "r²SCAN relaxation and single point, in our DFT code, 3 runs (181 atoms): 320 to 353 s each on 8 vCPUs (AMD EPYC).", "HSE06 relaxation and single point, in our DFT code, 3 runs (181 atoms): 21 to 28 s each on one H200.", "the whole cell's rough r²SCAN force constants, by finite differences, in our DFT code, 4 runs (181 atoms): 179 to 211 s each on one H200.", "single point with r²SCAN, then the RPA, in our DFT code, 2 runs (181 atoms): 100 to 101 s each on one H200.", "rough r²SCAN relaxations of a search, in our DFT code, 6 runs (181 atoms): 733 to 2,880 s each on 4 vCPUs (AMD EPYC, Intel Xeon).", "the whole cell's rough r²SCAN force constants, by finite differences, in our DFT code (181 atoms): 223 s on one H100.", "single points in r²SCAN, HSE06, DD-PBE0, HISS, with the search for lower states, in our DFT code, 2 runs (181 atoms): 42 s each on one H100."]}